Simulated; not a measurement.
{"formula": "MgFe4(PO4)4", "space_group": "P1", "property": "orbital make-up of the electronic states", "method": {"name": "r²SCAN+U (U = 2.5 eV on Fe), with Löwdin's projections of the states", "program": "our DFT code", "known_error": "In our tests on eleven compounds of Cr to Ni, VASP's U, which acts on other orbitals than our DFT code's, gave the d states 1 to 9 points more of the valence edge, in one made the lowest empty state another band's, and moved the d states' centre up by up to 0.4 eV and the anion's p down by up to 0.6 in the five where those were compared, while another choice of orbitals often changes a share by 10 to 60% of itself."}, "notes": ["Our DFT code projects the states on free atoms' orbitals, made orthogonal by Löwdin's method, and our own script averages over energy, so counts and shares are approximate.", "A shell's centre is the mean energy of the middle 80% of its filled states, over all its element's atoms, and its marks are the means around their 10% and 90% points. Its count includes its share of the bonds, so a formally empty shell has one too.", "What a shell has below the lowest energy that is counted, as in the 2s bands of N, O and F, is left out, so its count can be short.", "Energies are from the valence-band top, and states are counted down to −12 eV. A shell may have gaps between its marks, so its centre is a mean and needn't be a level. Weight in a distant band can pull a mark far out, and the centre too.", "The U lowers the filled states of the shell that it acts on and raises the empty ones, so these figures depend on its size.", "The shares of the highest filled and the lowest empty state are means over any states that are degenerate with them. Those within 0.3 eV can differ, since a flatter band nearby can outweigh that state.", "The rest of the states lies in shells that aren't named, such as most elements' outer s, or in no orbital, as between the atoms. Most metals' empty p shells aren't projected on, so their neighbours' counts and shares take in part of that weight.", "The remaining notes are on the crystal's structure and ground state.", "In our tests on oxides, the gap in r²SCAN with a U missed measured ones by 0.5 eV on average, and was about as often too wide as too narrow.", "r²SCAN+U can choose the wrong magnetic order, or give one to a crystal that really has none."], "caution": "The crystal's structure or ground state is in some doubt; see the notes after the results.", "structure": {"cell": {"a": 5.056, "b": 6.955, "c": 9.693, "alpha": 87.66, "beta": 84.06, "gamma": 87.51}, "sites": [["Mg", "1a", -0.0198, 0.0016, 0.0116], ["Fe", "1a", 0.1325, 0.5196, 0.5055], ["Fe", "1a", 0.4842, 0.0347, 0.2197], ["Fe", "1a", 0.6108, 0.0107, 0.6626], ["Fe", "1a", 0.905, 0.4915, 0.0433], ["P", "1a", 0.111, 0.7652, 0.7596], ["P", "1a", 0.4665, 0.2574, 0.9267], ["P", "1a", 0.6702, 0.2876, 0.412], ["P", "1a", 0.9911, 0.7523, 0.2567], ["O", "1a", 0.0446, 0.5797, 0.6931], ["O", "1a", 0.0391, 0.7508, 0.9173], ["O", "1a", 0.0211, 0.7486, 0.414], ["O", "1a", 0.102, 0.5628, 0.1973], ["O", "1a", 0.142, 0.929, 0.1876], ["O", "1a", 0.1646, 0.2498, 0.9761], ["O", "1a", 0.4092, 0.7999, 0.7229], ["O", "1a", 0.4951, 0.4618, 0.4624], ["O", "1a", 0.5022, 0.2222, 0.7692], ["O", "1a", 0.557, 0.0971, 0.4791], ["O", "1a", 0.6768, 0.2659, 0.2554], ["O", "1a", 0.5812, 0.446, 0.9574], ["O", "1a", 0.6062, 0.0854, 0.0024], ["O", "1a", 0.7065, 0.7883, 0.2196], ["O", "1a", 0.9481, 0.3076, 0.4595], ["O", "1a", 0.9581, 0.9444, 0.7037]], "relaxed_in": "r²SCAN+U (U = 2.5 eV on Fe)", "starting_structure": "a calculated one from the Materials Project"}, "values": {"filled_shells": {"Fe 3d": {"electrons_per_atom": 5.9, "centre_eV": -4.98, "lower_mark_eV": -8.5, "upper_mark_eV": -1.1}, "P 3p": {"electrons_per_atom": 1.0, "centre_eV": -6.59, "lower_mark_eV": -8.1, "upper_mark_eV": -4.0}, "O 2p": {"electrons_per_atom": 5.1, "centre_eV": -4.41, "lower_mark_eV": -8.0, "upper_mark_eV": -2.1}}, "shares_within_0.3_eV_of_the_valence_band_top_percent": {"Fe 3d": 91, "O 2p": 8, "the rest": 1}, "shares_within_0.3_eV_of_the_conduction_band_bottom_percent": {"Fe 3d": 88, "O 2p": 10, "P 3p": 1, "the rest": 1}, "shares_of_the_highest_filled_state_percent": {"Fe 3d": 93, "O 2p": 6, "the rest": 1}, "shares_of_the_lowest_empty_state_percent": {"Fe 3d": 87, "O 2p": 10, "P 3p": 1, "the rest": 1}}, "ground_state": {"method": "r²SCAN+U", "program": "our DFT code", "energy_above_hull_meV_per_atom": 75, "magnetic_order": "antiferromagnetic"}, "notes_on_the_results": {"notes": ["The remaining notes are on the crystal's structure and ground state.", "The crystal's relaxation moved far from the starting structure.", "The electrons with a U may settle in several states, and this is the lowest that a search found in this cell."]}, "run_times": {"this_property": ["Our DFT code, r²SCAN+U single point with density of states (50 atoms, 36 k-points, 288-point k-mesh for the density of states, spin-polarised): 33 min on 16 vCPUs (Intel Xeon)."]}}